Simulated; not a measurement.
{"formula": "YbPt2B", "space_group": "P6_222", "property": "magnetic ground state among collinear orders", "method": {"name": "r²SCAN", "program": "dft", "known_error": "On compounds of Ce, Yb and the actinides in our tests, it told rightly whether a magnet has a net moment or is an antiferromagnet in 29 of 41, and gave moments to 30 of 43 that have no magnetic order."}, "notes": ["The moments are spins alone, and a site's is that within a sphere whose radius is about 0.4 of its atom's shortest bond.", "The values with spin–orbit coupling rest on a further run, with no atom moved and the spins started along c. All the others leave it out.", "r²SCAN binds trivalent Yb too weakly, by about 0.6 eV for each Yb atom beyond its usual error, and divalent YbCl₂ by 0.4, in our tests against measurement. It also puts Yb's filled 4f levels too high, which narrows the gap of a compound of divalent Yb or closes it.", "r²SCAN can give a metal moments that are too large, or that the real one lacks, and can choose the wrong order."], "caution": "Some of these results are doubtful; see the notes after them.", "structure": {"cell": {"a": 5.378, "c": 7.694}, "sites": [["Yb", "3c", 0.5, 0, 0], ["Pt", "6i", 0.1482, 0.2964, 0], ["B", "3d", 0.5, 0, 0.5]], "relaxed_in": "r²SCAN", "starting_structure": "a calculated one from the Materials Project"}, "values": {"magnetic_order": "ferrimagnetic", "kind_of_order_is_decided_in_this_method": false, "net_moment_μB_per_formula_unit": 0.15, "magnetisation_T": 0.028, "site_moments_μB": {"Yb": [0.43, -0.43]}, "spin_polarisation_at_fermi_level_percent": -26, "with_spin_orbit": {"sizes_of_spin_moments_μB": {"Yb": 0.32}, "net_spin_moment_μB_per_formula_unit": 0.11}, "without_it_on_the_same_k_points": {"sizes_of_spin_moments_μB": {"Yb": 0.43}, "net_spin_moment_μB_per_formula_unit": 0.15}, "list_of_orders": [{"order": "spins opposed in 2/3 of the Yb–Yb pairs at 3.72 Å, 1/3 at 5.32 Å and 1/3 at 5.79 Å", "energy_meV_per_magnetic_atom": -20}, {"order": "spins opposed in 1/3 of the Yb–Yb pairs at 3.72 Å, 2/3 at 5.32 Å and 2/3 at 5.79 Å", "energy_meV_per_magnetic_atom": -20}, {"order": "spins opposed in 2/3 of the Yb–Yb pairs at 3.72 Å, 1/3 at 5.32 Å and 2/3 at 5.79 Å", "energy_meV_per_magnetic_atom": -19.9}, {"order": "spins opposed in all of the Yb–Yb pairs at 3.72 Å, all at 5.32 Å and none at 5.79 Å", "energy_meV_per_magnetic_atom": -18.0}, {"order": "the ground state's order (spins opposed in 2/3 of the Yb–Yb pairs at 3.72 Å, 2/3 at 5.32 Å and 2/3 at 5.79 Å)", "energy_meV_per_magnetic_atom": -13.4}, {"order": "parallel spins", "energy_meV_per_magnetic_atom": 0}]}, "ground_state": {"method": "r²SCAN", "program": "dft", "energy_above_hull_meV_per_atom": 0}, "notes_on_the_results": {"notes": ["By their coarse meshes of k-points, the list's energies can be several meV off.", "The polarisation is averaged over about 0.1 eV, and is negative since it favours the minority spin.", "The magnetic order is undecided, since the lowest states are too close to rank with confidence. The values are for one of them. Spins are opposed in 2/3 of the Yb–Yb pairs at 3.72 Å and in 2/3 at 5.32 Å.", "This is the lowest state found from nine collinear starts. The list's distances and energies, per Yb, are from rougher runs with fewer k-points, on the structure relaxed from parallel spins. With the full k-points, and relaxed only where that promised a gain, this state lies 0.6 meV per Yb below parallel spins. Relaxing this order promised next to no gain, so its structure is the one to which the parallel start relaxed. The order that is lowest in the list ends 0.7 meV per Yb above this one. The list leaves out further states, from −13.4 up."]}}